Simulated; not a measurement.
{"subject": "Zn₂SnO₄ with W on 6.25% of the Sn sites (7.7×10²⁰ cm⁻³)", "series": ["Dopants on 6.25% of the Sn sites of Zn₂SnO₄ (7.7×10²⁰ cm⁻³)", "W on Sn in Zn₂SnO₄"], "host": {"name": "Zn₂SnO₄", "space_group": "P4_122", "conventional_vectors_ang": {"a": [6.133, 0.0, 0.0], "b": [0.0, 6.133, 0.0], "c": [0.0, 0.0, 8.615]}, "about": "Its lattice was relaxed beforehand in our DFT code, with r²SCAN. It's an inverse spinel with its octahedral Zn and Sn ordered.", "conduction_edge_at": "Γ", "valence_edge_at": "0.56 of the way from Γ to Z"}, "cell": {"about": "One neutral dopant in a periodic cell with the undoped lattice, so the dopants form an ordered array, all of them substitutional, with no pairs, clusters or compensating defects. It doesn't show whether so much can be dissolved, or how much of it would be active in a real sample. In particular, one neutral dopant can't form a negative DX centre by taking another's electron.", "formula": "Zn32Sn15O64W", "nearest_dopants_apart_ang": 12.2, "vectors_ang": [[6.133, 6.133, 8.615], [6.133, -6.133, -8.615], [-6.133, 6.133, -8.615]]}, "structure": {"method": "r²SCAN in VASP 6.6.1 (our patched build), on a k-mesh of 3×3×3, through Γ, with our own optimiser. PBEsol first relaxed 6 starts with no symmetry in a cell of 56 atoms: the dopant on its site, with its neighbours moved out or in, with a bond broken in either of two ways, and shaken. r²SCAN then relaxed the lowest few there, each with the symmetry that it nearly had, and the best once more with no symmetry and a bond stretched. That search was repeated in a cell of 28 atoms, where free electrons cost more, and its best form, if new, was tried too. The lowest, and up to five others that might be lower at this concentration, were then relaxed in this cell. A form with less symmetry is taken only if it's lower by about 0.03 eV. In r²SCAN, a dopant whose valence differs from the replaced atom's began with a moment, and unless one is given lost it, or was lower without it. A hybrid's own relaxation, which wasn't run, might trap a carrier that this leaves free.", "known_error": "The search can miss a lower form for a dopant with two or more spare electrons. ", "site": "Sn site, beside 6 O", "point_group": "2", "keeps_the_site's_symmetry": true, "dopant's_move_ang": 0.03, "bonds_ang": ["O 1.919", "O 1.919", "O 2.008", "O 2.008", "O 2.056", "O 2.056"], "moment_bohr_magnetons": 1.02, "the_replaced_atom's_bonds_ang": ["O 2.035", "O 2.035", "O 2.080", "O 2.080", "O 2.112", "O 2.112"], "atoms_near_the_dopant_ang": ["W 0.000 0.000 0.000", "O 1.386 -1.327 -0.011", "O -1.386 -1.327 0.011", "O 0.080 0.213 1.995", "O -0.080 0.213 -1.995", "O 1.402 1.502 0.068", "O -1.402 1.502 -0.068", "Zn -3.076 -0.011 0.005", "Zn 3.076 -0.011 -0.005", "Zn 1.692 -1.406 2.189", "Zn -1.692 -1.406 -2.189", "Sn 1.626 1.682 2.147", "Sn -1.626 1.682 -2.147", "Zn -1.500 -3.014 1.125", "Zn 1.500 -3.013 -1.125", "Zn -1.536 0.160 3.241", "Zn 1.536 0.160 -3.241", "O 2.970 0.148 2.056", "O -2.970 0.148 -2.056", "Zn -1.506 3.185 1.086", "Zn 1.506 3.185 -1.086", "O 0.163 -2.951 2.239", "O -0.163 -2.951 -2.239", "O 3.122 0.160 -2.069", "O -3.122 0.160 2.069", "O 0.142 3.165 2.237", "O -0.142 3.165 -2.237"]}, "bands": {"method": "Each method is a self-consistent run in VASP 6.6.1 (our patched build) on the structure above, with a Gaussian smearing of 0.08 eV and no spin–orbit coupling. Our own script unfolds its orbitals by projecting them on the host's Bloch states. A doped cell's band edge is where most of the weight of the host's edge state has gone, so the dopant's own states may lie in the gap beyond it. Where the dopant splits degenerate states, an edge or valley is the mean of those that fold onto one k-point of the cell. Changes are from the same cell with no dopant, and an edge's own shift is against the mean potential at the cores of the host's atoms beyond the dopant's neighbours. A share on an atom is that of the weight within all the atoms' spheres. Carriers count as free where over half of their orbital (or 35%, if that gives a whole number of them) lies on the host's few states nearest the edge, or nearly all on its nearest dozen, and the edge itself holds some. Two filled orbitals that share one such state evenly count as one. The plane waves reach 430 eV, with the PAW files O_GW, Sn_d, W_sv and Zn_GW. The undoped host's Fermi surface for that many carriers comes from fine k-meshes of its primitive cell, in the same method, at 0 K, and gives the rigid bands' values. The unfolded band's shift and slope at one pair of k-points then give the values with the dopant, and those with the same carriers in a uniform background in its place. Those points lie away from the array's Bragg planes, on HSE06's surface for the nearest of 0.5, 1, 2 or 3 carriers in the cell. An ordered array also slows an orbital just by mixing in the host's states that it folds nearby, as a random alloy wouldn't. So the slope is divided by that which the same mixture of up to 14 of the nearest would have in the rigid bands. The Fermi level and the edges keep the array's repulsion between those states, except among nearly level ones, whose mean is taken. The optical mass is ne²/ε₀ωp², with ωp unscreened, so a measured plasma edge lies lower by about √ε∞. It has no enhancement by phonons. None of these functionals has the carriers' dynamical screening, which narrows a real doped crystal's gap, and only the hybrid has part of their exchange. The absorption edge is the lowest vertical transition that the carriers don't block, whether or not it's allowed, with no excitons or band tails. The band that holds no carriers is taken to shift as its edge does. The array folds host states near the conduction edge onto each other, and the dopant's self-consistent potential mixes them. The scattering potential is the root-mean-square matrix element between those that first become nearly level, about 1.11 eV from the edge and 0.63 Å⁻¹ apart, times the cell's volume. Where a second band is nearly level at the same wavevector, the mean includes the element with it too, which may be zero by symmetry. In the Born approximation the rate of scattering between them goes as its square. It isn't a mobility, and says nothing of scattering between other states. It's left out where the dopant mixes them strongly with further levels. Levels are from the doped cell's valence edge, and their ranges are over the k-points that were run. The dopant's own are the states with over a quarter of their weight on it, within the energies that were looked at. For these levels, an edge that isn't well defined is taken as the undoped cell's, aligned by the potential at the cores, or, in a cell with no free carriers or partly filled band, as its lowest empty level, if that is higher.", "known_error": "The masses missed our check against measured plasma energies: for 10 pairs of host and dopant, HSE06's median error was 32%, and the meta-GGAs' 19 to 34%. In HSE06, Mo in In₂O₃ got no mass, and counts as a miss. P in Ge was within 1%, Sn in In₂O₃ about 10% too light, C in GaAs 45% too heavy, and Nb in SrTiO₃ 65% too light. Two labs' masses for Al in ZnO themselves differ by a factor of 1.8. The rise of the absorption edge, or of the Fermi level over the valence edge, missed our check: for 10 donors in oxides and GaN, HSE06's was always above the measured one, by a median of 0.24 eV, or 82%, and the meta-GGAs' by 0.23 to 0.29 eV. It had the right order in 39 of the 41 pairs of one lab's samples that differ by over 0.05 eV. The gap's narrowing by carriers missed our check: for Si in β-Ga₂O₃ and Zn in GaAs, HSE06 gave only about 12% of that inferred from measurements, and the meta-GGAs about 5%. Which of a dopant's carriers are bound, and its own levels, weren't checked against measurements, and one dopant in a cell can't be a mixture of charge states. Mo on 6.25% of In₂O₃'s In sites has no free electrons here in HSE06, though measured Mo-doped films have 2 to 5×10²⁰ cm⁻³. In our tests on F in ZnO and Al in Si, a cutoff of 620 eV with finer grids moved the meta-GGAs' change of gap, Fermi level and mass by at most 1%. For Al in 54 atoms of Si, a finer k-mesh moved HSE06's by 3%, 1% and under 1%. The array's shape matters. For 147 dopants in two shapes of cell, scaled to one concentration, r²SCAN's change of gap differed by a median of 0.012 eV (28% of it), and for one in ten by over 0.04 eV, or more than its own size. Between two shapes of cell, for 120 donors and acceptors in r²SCAN, the dopant's effect on the Fermi level differed by a median of 0.006 eV (2% of its depth), and for one in ten by over 0.04 eV (9%). Its effect on the mass differed by under 4% of the mass for nine in ten. ", "r²SCAN, a meta-GGA": {"k_mesh": "3×3×3, through Γ", "spin": "It was started with a moment, and the array's moments are all parallel. An edge's level is the two spins' mean.", "outcome": "The run's coarse k-mesh counts 0.99 free electrons for each dopant, but our finer estimate is unreliable here, so they are given no number, Fermi level or mass.", "moment_bohr_magnetons": {"cell": 1.02, "in_the_dopant's_sphere": 0.77, "in_its_neighbours'": 0.05}, "undoped_gap_eV": 2.006, "conduction_edge": {"note": "It isn't well defined, since the dopant spreads its weight over levels that lie well apart.", "split_in_the_majority_spin_between": [{"shift_eV": 0.011, "weight_percent": 77}, {"shift_eV": 0.083, "weight_percent": 21}]}, "valence_edge": {"shift_eV": -0.034, "weight_kept_percent": 96, "on_the_dopant_percent": 0.0, "minority_spin_over_majority_eV": 0.003}, "dopant's_own_levels": [{"shell": "d", "lies": "in the conduction band", "spin": "majority", "mean_eV": 2.12, "range_eV": [2.11, 2.13], "filled_percent": 100, "on_the_dopant_percent": 68}, {"shell": "d", "lies": "in the conduction band", "spin": "majority", "mean_eV": 2.99, "range_eV": [2.99, 3.01], "filled_percent": 1, "on_the_dopant_percent": 71}, {"shell": "d", "lies": "in the conduction band", "spin": "majority", "mean_eV": 3.05, "range_eV": [2.98, 3.11], "filled_percent": 0, "on_the_dopant_percent": 70}, {"shell": "d", "lies": "in the conduction band", "spin": "minority", "mean_eV": 3.59, "range_eV": [3.37, 3.94], "filled_percent": 0, "on_the_dopant_percent": 62}], "energies_looked_at_eV": [-1.1, 5.6]}, "TASK, a meta-GGA made for band gaps": {"k_mesh": "3×3×3, through Γ", "spin": "It was started with a moment, and the array's moments are all parallel. An edge's level is the two spins' mean.", "outcome": "States that aren't host-like lie at the Fermi level and pin it, so each dopant gives about 0.41 free electrons to the host's conduction band, or 3.2×10²⁰ cm⁻³. That is our estimate of what the band holds once it has one Fermi level with those states, whose own levels are held fixed. The run's coarse k-mesh counts 0.51. It's more sensitive still to the dopant's bonds, which are r²SCAN's in every method. ", "moment_bohr_magnetons": {"cell": 1.54, "in_the_dopant's_sphere": 1.26, "in_its_neighbours'": -0.05}, "undoped_gap_eV": 2.894, "gap_change_eV": 0.073, "conduction_edge": {"shift_eV": 0.054, "weight_kept_percent": 70, "on_the_dopant_percent": 13.0, "split_in_the_majority_spin_between": [{"shift_eV": -0.019, "weight_percent": 28}, {"shift_eV": 0.054, "weight_percent": 70}], "minority_spin_over_majority_eV": 0.0}, "valence_edge": {"shift_eV": -0.019, "weight_kept_percent": 98, "on_the_dopant_percent": 0.1, "minority_spin_over_majority_eV": 0.003}, "free_electrons": {"with_the_dopant": {"fermi_level_above_the_conduction_edge_eV": 0.533, "fermi_level_above_the_valence_edge_eV": 3.499, "absorption_edge's_rise_eV": 0.595}, "undoped_with_rigid_bands": {"fermi_level_above_the_conduction_edge_eV": 0.533, "absorption_edge's_rise_eV": 0.524, "optical_mass_in_electron_masses": 0.358, "optical_mass_by_axis": {"across c": 0.356, "along c": 0.363}, "unscreened_plasma_energy_eV": 1.1, "states_at_the_fermi_level_per_eV_cm3": 1e+21}}, "scattering_potential_for_electrons_eV_ang3": 73.0, "dopant's_own_levels": [{"shell": "d", "lies": "in the gap", "spin": "majority", "mean_eV": 2.93, "range_eV": [2.89, 2.97], "filled_percent": 100, "on_the_dopant_percent": 70}, {"shell": "d", "lies": "in the conduction band", "spin": "majority", "mean_eV": 3.49, "range_eV": [3.43, 3.51], "filled_percent": 52, "on_the_dopant_percent": 67}, {"shell": "d", "lies": "in the conduction band", "spin": "majority", "mean_eV": 4.0, "range_eV": [3.94, 4.02], "filled_percent": 0, "on_the_dopant_percent": 64}, {"shell": "d", "lies": "in the conduction band", "spin": "majority", "mean_eV": 4.03, "range_eV": [4.01, 4.05], "filled_percent": 0, "on_the_dopant_percent": 73}, {"shell": "d", "lies": "in the conduction band", "spin": "minority", "mean_eV": 5.28, "range_eV": [4.97, 5.62], "filled_percent": 0, "on_the_dopant_percent": 50}], "energies_looked_at_eV": [-1.2, 6.5], "notes": ["We couldn't follow the unfolded band at the sampled k-points, where the dopant mixes strongly with it or another band crosses it, so it's given no mass, and its Fermi level takes the host's band as rigid beyond the edge."]}, "LAK, a meta-GGA made for gaps and bonding": {"k_mesh": "3×3×3, through Γ", "spin": "It was started with a moment, and the array's moments are all parallel. An edge's level is the two spins' mean.", "outcome": "States that aren't host-like lie at the Fermi level and pin it, so each dopant gives about 0.79 free electrons to the host's conduction band, or 6.1×10²⁰ cm⁻³. That is our estimate of what the band holds once it has one Fermi level with those states, whose own levels are held fixed. The run's coarse k-mesh counts 0.93. It's more sensitive still to the dopant's bonds, which are r²SCAN's in every method. ", "moment_bohr_magnetons": {"cell": 1.1, "in_the_dopant's_sphere": 0.87, "in_its_neighbours'": 0.03}, "undoped_gap_eV": 2.267, "gap_change_eV": 0.067, "conduction_edge": {"shift_eV": 0.035, "weight_kept_percent": 98, "on_the_dopant_percent": 1.0, "minority_spin_over_majority_eV": 0.008}, "valence_edge": {"shift_eV": -0.032, "weight_kept_percent": 96, "on_the_dopant_percent": 0.0, "minority_spin_over_majority_eV": 0.003}, "free_electrons": {"with_the_dopant": {"fermi_level_above_the_conduction_edge_eV": 0.804, "fermi_level_above_the_valence_edge_eV": 3.138, "absorption_edge's_rise_eV": 0.863, "optical_mass_in_electron_masses": 0.416, "unscreened_plasma_energy_eV": 1.42}, "undoped_with_rigid_bands": {"fermi_level_above_the_conduction_edge_eV": 0.831, "absorption_edge's_rise_eV": 0.825, "optical_mass_in_electron_masses": 0.381, "optical_mass_by_axis": {"across c": 0.379, "along c": 0.384}, "unscreened_plasma_energy_eV": 1.49, "states_at_the_fermi_level_per_eV_cm3": 1.3e+21}}, "conduction_band_at_the_level_that_one_electron_for_each_dopant_would_reach": {"slope_over_the_undoped_band's": 0.92, "with_only_the_seven_nearest_put_down_to_the_array": 0.91, "with_the_array's_own_slowing": 0.9, "weight_kept_percent": 77, "on_the_dopant_percent": 10.0, "mostly_in_its_shell": "d", "on_the_replaced_atom_when_undoped_percent": 1.4}, "scattering_potential_for_electrons_eV_ang3": 41.0, "impurity_bands_in_the_gap": [{"spin": "majority", "mean_eV": 2.09, "range_eV": [2.07, 2.1], "filled_percent": 100, "on_the_dopant_percent": 68, "on_its_neighbours_percent": 18, "can_hold_electrons": 1}], "dopant's_own_levels": [{"shell": "d", "lies": "in the gap", "spin": "majority", "mean_eV": 2.09, "range_eV": [2.07, 2.1], "filled_percent": 100, "on_the_dopant_percent": 68}, {"shell": "d", "lies": "in the conduction band", "spin": "majority", "mean_eV": 3.15, "range_eV": [3.14, 3.16], "filled_percent": 7, "on_the_dopant_percent": 73}, {"shell": "d", "lies": "in the conduction band", "spin": "majority", "mean_eV": 3.25, "range_eV": [3.14, 3.34], "filled_percent": 2, "on_the_dopant_percent": 71}, {"shell": "d", "lies": "in the conduction band", "spin": "minority", "mean_eV": 4.04, "range_eV": [3.78, 4.42], "filled_percent": 0, "on_the_dopant_percent": 59}], "energies_looked_at_eV": [-1.1, 5.8], "notes": ["The mass with the dopant is rough, and may change much with the cell, since the band keeps only 57% of its weight at the sampled k-points."]}, "no_result": {"HSE06": "It wasn't run in this cell."}, "agreement": "The methods that give one disagree on the number of free carriers. At the undoped lattice the gap widens in TASK and LAK."}, "run_times": ["PBEsol relaxation of a doped cell in VASP, 12 runs (28 to 56 atoms): 92 to 1,423 s each on 8 vCPUs (AMD EPYC, Intel Xeon).", "r²SCAN relaxation of a doped cell in VASP, 8 runs (28 to 112 atoms): 1,606 to 10,381 s each on 32 vCPUs (AMD EPYC, Intel Xeon).", "r²SCAN relaxation of a doped cell in VASP, 2 runs (28 atoms): 893 to 1,455 s each on 16 vCPUs (Intel Xeon).", "r²SCAN bands of the doped cell in VASP (112 atoms): 5,034 s on 32 vCPUs (AMD EPYC).", "r²SCAN bands of the undoped cell in VASP (112 atoms): 1,622 s on 32 vCPUs (AMD EPYC).", "r²SCAN bands of the undoped cell with carriers in a uniform background in VASP (112 atoms): 1,968 s on 32 vCPUs (AMD EPYC).", "TASK bands of the doped cell in VASP (112 atoms): 4,593 s on 32 vCPUs (AMD EPYC).", "TASK bands of the undoped cell in VASP (112 atoms): 1,474 s on 32 vCPUs (AMD EPYC).", "LAK bands of the doped cell in VASP (112 atoms): 3,898 s on 32 vCPUs (Intel Xeon).", "LAK bands of the undoped cell in VASP (112 atoms): 1,839 s on 32 vCPUs (AMD EPYC).", "LAK bands of the undoped cell with carriers in a uniform background in VASP (112 atoms): 2,019 s on 32 vCPUs (AMD EPYC).", "r²SCAN stress of the doped cell in VASP (112 atoms): 11,981 s on 32 vCPUs (AMD EPYC).", "r²SCAN stress of the undoped cell in VASP (112 atoms): 1,840 s on 32 vCPUs (Intel Xeon)."]}